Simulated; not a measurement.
{"formula": "TlSrScBr6", "space_group": "P-31c", "property": "electric field gradients and quadrupole couplings", "method": {"name": "r²SCAN+rVV10", "program": "dft", "known_error": "In our tests on 74 crystals, 83 quadrupole couplings of various elements lay typically 10% from the measured ones, and within 25% four times in five, though small ones can be far off."}, "notes": ["The gradients are for atoms at rest. Vzz is the tensor's principal value of largest size. A coupling is the size of eQVzz/h, for the isotope's tabulated quadrupole moment Q (Stone, IAEA, INDC(NDS)-0833, 2021).", "Spin–orbit coupling is left out, which can move the gradients at and beside Tl. In our tests it moved some heavy elements' by next to nothing, and Bi's in Bi₂Se₃ by over half.", "We haven't compared a gradient at Tl with measurement, so the known error doesn't cover it.", "The remaining notes are on the crystal's structure and ground state.", "The gap of a halide in r²SCAN+rVV10 is typically 25 to 35% too narrow, by our tests."], "values": {"sites": {"Tl": {"Vzz_1e21_V_per_m2": 1.37, "asymmetry": 0.0}, "Sr": {"Vzz_1e21_V_per_m2": 2.35, "asymmetry": 0.0, "isotope": "87Sr", "quadrupole_coupling_size_MHz": 17.4, "highest_NQR_line_MHz": 2.89}, "Sc": {"Vzz_1e21_V_per_m2": -0.22, "asymmetry": 0.0, "isotope": "45Sc", "quadrupole_coupling_size_MHz": 1.19, "highest_NQR_line_MHz": 0.254}, "Br": {"Vzz_1e21_V_per_m2": 11.6, "asymmetry": 0.75, "Vzz_axis": "towards a neighbouring Sc", "isotope": "79Br", "quadrupole_coupling_size_MHz": 86.6, "highest_NQR_line_MHz": 47.2}}}, "structure": {"cell": {"a": 7.471, "c": 13.187}, "sites": [["Tl", "2b", 0, 0, 0], ["Sr", "2c", "1/3", "2/3", 0.25], ["Sc", "2d", "2/3", "1/3", 0.25], ["Br", "12i", 0.0378, 0.3873, 0.6314]], "relaxed_in": "r²SCAN+rVV10", "starting_structure": "a calculated one from the Alexandria database"}, "ground_state": {"method": "r²SCAN+rVV10", "program": "dft", "energy_above_hull_meV_per_atom": 50, "magnetic_order": "none"}, "notes_on_the_results": {"notes": ["By Löwdin's projections, Br's p orbital along the axis of Vzz holds 1.74 electrons, and the two across it 1.84 each on average. These counts move charge from anions to cations, so they compare only between sites with like neighbours, and to about 0.03 electron. In our tests an imbalance of under 0.2 electron followed the gradient poorly."]}, "run_times": {"this_property": ["r²SCAN+rVV10 single point with electric field gradients (18 atoms, 75 k-points): 11 s on 16 vCPUs (Intel Xeon).", "r²SCAN+rVV10 single point (18 atoms, 75 k-points): 15 s on 16 vCPUs (Intel Xeon).", "Together these used 6.9 vCPU-minutes."]}}